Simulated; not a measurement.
{"formula": "Sr2GaSn6", "space_group": "Amm2", "property": "optical response and colour of a metal", "method": {"name": "r²SCAN", "program": "dft", "known_error": "In our tests on 21 metals, its reflectance near 633 nm missed the measured one by 4 percentage points in the median, but by 19 to 28 in copper, TiN and AuAl₂, and in an earlier test by 38 in VN."}, "notes": ["The spectrum is that of independent particles, without local fields or spin–orbit coupling. The free electrons' damping isn't calculated, but taken as 0.1 eV. The transitions between bands are smeared by 0.1 eV, and their lifetimes, which would smooth peaks and dips, are left out.", "A reflectance is a flat surface's at normal incidence, and the colour is that of its mirror reflection in daylight. They and ε are means over polarisations. The film is free-standing and has that mean ε, and the sunlight is AM1.5G. The sphere is far smaller than the wavelength, and a value for a range is a mean over photon energy.", "The lowest plasmon is taken as the first energy at which ε₁ rises through zero with an ε₂ under 2, or under 5 if that zero is sharp. The strongest peak of energy loss can lie far higher. Over 8 eV ε₁ often grazes zero, so the plasmon can be many eV wide, and another zero could have counted. Its energy hasn't been tested against measurement.", "The remaining notes are on the crystal's structure and ground state.", "r²SCAN puts grey tin, the reference for Sn, about 0.1 eV per atom too far below white tin, the metal (against the real difference in Mehl et al., arXiv:2010.07168). So a metal's formation energy can be about 0.1 eV too high for each Sn atom, as our fit to measured intermetallics also finds, with a wide scatter. That changes its energy above the hull only where elemental Sn is a competing phase."], "structure": {"cell": {"a": 4.833, "b": 4.564, "c": 24.241}, "sites": [["Sr", "2a", 0, 0, 0], ["Sr", "2a", 0, 0, 0.3384], ["Ga", "2b", 0.5, 0, 0.5552], ["Sn", "2a", 0, 0, 0.6146], ["Sn", "2a", 0, 0, 0.7324], ["Sn", "2b", 0.5, 0, 0.1175], ["Sn", "2b", 0.5, 0, 0.2361], ["Sn", "2b", 0.5, 0, 0.4471], ["Sn", "2b", 0.5, 0, 0.8751]], "relaxed_in": "r²SCAN", "starting_structure": "a calculated one from the Alexandria database"}, "values": {"unscreened_plasma_energy_of_free_electrons_eV": 4.18, "least_unscreened_plasma_energy_over_polarisations_eV": 2.24, "polarisation_of_plasmon_and_onset": "along b", "lowest_plasmon_eV": 12.39, "interband_onset_eV": null, "reflectance_percent": {"450 nm": 57, "550 nm": 62, "633 nm": 64, "650 nm": 64}, "permittivity_at_633_nm": {"ε1": -4.5, "ε2": 22}, "interband_ε2": {"0.5 eV": 100, "0.75 eV": 52, "1 eV": 31, "1.25 eV": 22, "1.5 eV": 20, "2 eV": 21, "3 eV": 13, "5 eV": 5.1}, "plasmonic_quality_−ε1/ε2_at_633_nm": 0.21, "colour_CIELAB": {"L*": 83, "a*": 1, "b*": 5, "C*": 5}, "sunlight_absorbed_by_an_opaque_piece_percent": 33, "daylight_through_a_10_nm_film_percent": 23, "width_of_hyperbolic_range_eV": 0.0, "absorption_of_a_small_sphere_in_water_um2_per_um3": {"400 to 700 nm": 18, "700 to 1350 nm": 3.8}, "mean_interband_ε2_from_800_to_2500_nm": 39}, "ground_state": {"method": "r²SCAN", "program": "dft", "energy_above_hull_meV_per_atom": 107, "magnetic_order": "none"}, "notes_on_the_results": {"notes": ["The free electrons' plasma energy is 4.18 eV (4.7 along a, 5.1 along b and 2.2 along c). The plasmon is given for light polarised along b, where the crystal conducts best. With the transitions between bands, the lowest plasmon lies at 12.39 eV, where that polarisation's ε₁ rises through zero and ε₂, with the free electrons' part, is 0.24.", "For light polarised along b, the ε₂ of the transitions between bands is already over 1 at 0.3 eV, the lowest energy that is looked at, so no onset is given. A clear window, in which it stays under 1 just above the plasmon, is looked for only where the plasmon lies under 5 eV.", "At 633 nm, by axis, ε is −12 + 11i along a, −6.4 + 17i along b and 4.5 + 38i along c. Depending on the polarisation, it reflects 71% along a, 59% along b and 62% along c, a contrast of 12 points.", "The absorption of a small sphere of it in water has no strong, clear peak between 0.5 and 5 eV, but rises to 101 μm² per μm³ by 5 eV. The sphere's plasmon needs ε₁ near −3.5 and a small ε₂.", "From 0.3 eV, the lowest energy that is looked at, to 2.05 eV, ε₁ is negative for one polarisation and positive for another. But to count as hyperbolic it has to be larger in size than ε₂ in both, and no such range is 0.05 eV wide. Within that stretch it comes nearest at 0.84 eV, where ε is −78 + 59i along a, −61 + 48i along b and 21 + 28i along c."]}, "run_times": {"this_property": ["r²SCAN single point with independent-particle optics (9 atoms, 240 k-points, 143 bands, k·p interpolation between the k-points): 2.9 min on 4 vCPUs (AMD EPYC)."]}}